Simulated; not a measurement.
{"formula": "SrGeWO6", "space_group": "P312", "property": "band gap", "method": {"name": "HSE06, without phonons or spin–orbit coupling, but for the values that name the coupling", "program": "dft"}, "notes": ["HSE06's band edges were sought on its k-mesh, at points where the ground state's bands lie at or near their edges, and where its own levels pointed to a narrower gap. So a place that symmetry doesn't fix is usually taken from those bands, and is only rough.", "The change that spin–orbit coupling makes to the gap is from HSE06 made self-consistent with it.", "Coordinates of k are in the reciprocal axes of the conventional cell."], "values": {"band_gap_eV": 4.05, "gap_type": "indirect", "valence_top_at": "near k = (0.3, 0, 0)", "conduction_bottom_at": "Γ", "least_direct_gap_eV": 4.15, "least_direct_gap_at": "Γ", "band_gap_with_spin_orbit_eV": 4.02, "least_direct_gap_with_spin_orbit_eV": 4.1}, "structure": {"cell": {"a": 5.102, "c": 5.355}, "sites": [["Sr", "1a", 0, 0, 0], ["Ge", "1d", "1/3", "2/3", 0.5], ["W", "1f", "2/3", "1/3", 0.5], ["O", "6l", 0.0035, 0.3885, 0.6994]], "relaxed_in": "r²SCAN", "starting_structure": "a calculated one from the Open Quantum Materials Database"}, "ground_state": {"method": "r²SCAN", "program": "dft", "energy_above_hull_meV_per_atom": 90, "band_gap_eV": 3.01, "band_gap_with_spin_orbit_eV": 2.97, "magnetic_order": "none"}, "notes_on_the_results": {"on_the_method": {"known_error": "In our tests on 35 oxides of early transition metals to which it gave over 4 eV, HSE06's gap was always wider than the measured one, mostly an edge of absorption, by 1.0 eV on average."}}, "run_times": {"this_property": ["HSE06 single point with band energies, 2 runs (9 atoms, bands at 1 k-point): 11 s (48 k-points) and 17 s (4×4×4 k-mesh) on 16 vCPUs (AMD EPYC).", "HSE06+SOC single point with band energies (9 atoms, 48 k-points, bands at 1 k-point): 66 s on 16 vCPUs (AMD EPYC).", "Together these used 25 vCPU-minutes."]}}